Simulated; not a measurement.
{"formula": "MgSeO3", "space_group": "Pnma", "property": "point defect", "of": {"defect": "Li on Mg's site"}, "method": {"name": "DD-RSH-CAM supercell at one k-point, with the atoms held where r²SCAN left them after a search in PBEsol, and corrected for its size", "program": "VASP 6.6.1, with our DFT code for the band gap and the permittivities, and pydefect 0.10.1 for the correction", "known_error": "Four deep acceptors' levels were 0.4 to 1.2 eV deeper than measured."}, "notes": ["Charges from +3 to −1 were calculated, in a supercell of 80 atoms whose images lie 10.0 Å apart. There, at one mean-value k-point, away from Γ, VASP relaxed 16 defect structures with PBEsol, and then, with r²SCAN, the best at each charge that the defect held. A relaxation stops, often at its first step in the second functional, once it is predicted to gain under 4 meV more in the first or 8 meV in the second, and that gain is counted. One that runs out of steps may have up to 50 meV left. The size correction (after Kumagai and Oba) uses a static permittivity of 7.2 to 10.6 by axis.", "VASP then ran DD-RSH-CAM on four of the defect's structures and on the perfect cell, with the atoms held. Those are the states that were stable in r²SCAN or might become so, and the hybrid hasn't tested any other charge. The valence-band top is the perfect cell's highest level, moved by r²SCAN's step from its k-point to the true top, and the gap of 7.1 eV is DD-RSH-CAM's by our DFT code. DD-RSH-CAM's share of exact exchange falls from 100% at short range to 28% at long range, which is the inverse of the crystal's electronic permittivity, and is half way between at 0.3 Å.", "This Li has no valence electron left to give once the defect's charge is −1, so at +1 the further holes are on the host's atoms. Only the nearest neighbours are listed, so longer bonds may be left out.", "The remaining notes are on the crystal's structure and ground state.", "A real form can lie above another if it is made at high pressure or temperature. DFT can also misrank two forms, as r²SCAN puts rutile above anatase, and hcp Co above bcc.", "The gap in r²SCAN is typically 20 to 30% too narrow, by our tests."], "caution": "Some of these results are doubtful; see the notes after them.", "structure": {"cell": {"a": 5.933, "b": 7.663, "c": 5.004}, "sites": [["Mg", "4a", 0, 0, 0], ["Se", "4c", 0.0224, 0.25, 0.4819], ["O", "4c", 0.0691, 0.25, 0.8208], ["O", "8d", 0.1825, 0.0787, 0.3619]], "relaxed_in": "r²SCAN", "starting_structure": "a calculated one from the Materials Project"}, "values": {"host_band_gap_eV": 7.1, "stable_charges": [1, 0, -1], "further_charges_may_be_stable": true, "transition_levels": [{"charges": "+1/0", "above_valence_band_eV": 0.15, "below_conduction_band_eV": 6.95}, {"charges": "0/-1", "above_valence_band_eV": 1.3, "below_conduction_band_eV": 5.8}]}, "ground_state": {"method": "r²SCAN", "program": "our DFT code", "energy_above_hull_meV_per_atom": 37, "magnetic_order": "none"}, "notes_on_the_results": {"notes": ["As the Fermi level rises through the gap, the defect's charge goes from +1 to 0, then −1. (+1/0) lies 0.15 eV above the valence-band top and 6.95 eV below the conduction-band bottom. (0/−1) lies 1.30 eV above the valence-band top and 5.80 eV below the conduction-band bottom.", "Counting from the valence-band top, the study from r²SCAN's energies, in HSE06's gap of 5.6 eV, has (0/−1) at 1.02 eV. That puts (0/−1) 4.60 eV below HSE06's conduction-band bottom. That study's energy at a charge of 0 isn't plain r²SCAN's, whose self-interaction tends to spread a carrier. The trapped hole's energy is taken from its orbital, as calculated in the same structure without that carrier.", "At a charge of −1, it has 6 O at 2.13 to 2.33 Å, where Mg had 6 O at 2.09 to 2.19 Å. At a charge of 0, with one unpaired electron and 85% of the atoms' spin on three O and one Se, it has 6 O at 2.07 to 2.38 Å, where Mg had 6 O at 2.09 to 2.19 Å. At a charge of +1, it has 5 O at 1.97 to 2.17 Å, where Mg had 6 O at 2.09 to 2.19 Å (of which 1 O is now 2.54 Å away), and lies 0.3 Å off the site, and one O atom has moved 0.9 Å off its site, and two O have formed a bond of 1.47 Å.", "At a charge of +1, DD-RSH-CAM leaves a force of 2.4 eV/Å, net of any in the perfect cell, on an atom, so that state might gain up to some tenths of an eV by relaxing. With self-interaction taken out, the study in r²SCAN traps a hole 1.02 eV from the valence-band top, at a charge of 0. Methods can differ by half an eV or more on such a carrier, even on one structure.", "No starting structure put a second hole into the first one's distortion, so a state with two may lie lower than any here, which would deepen its level or add one.", "In the study in r²SCAN, the last hole at a charge of +1 is bound hardly more deeply, if at all, than one that traps itself in the perfect crystal, which gains 0.47 eV with its self-interaction avoided. So it may belong or pass to the host, and that charge may not be stable. In our tests on nine oxides of Zn, Cd or main-group metals, DD-RSH-CAM's gap was always wider than the measured one, by 0.7 eV on average. So this gap may be too wide, and levels may lie nearer one edge or both than is given.", "The remaining notes are on the crystal's structure and ground state.", "The crystal lies 37 meV per atom above another structure of this formula, one built by analogy with a form of NiSeO₃, in space group C2/c."]}, "run_times": {"this_property": ["Our DFT code, r²SCAN DFPT permittivity and Born charges with their ground state (20 atoms, 54 k-points, further k-points of its own for the field's response): 9 s on 16 vCPUs (AMD EPYC).", "Our DFT code, RPA@r²SCAN dielectric matrix at one q-point with its ground state (20 atoms, 2 k-points, 949 empty bands, 150 eV screening cutoff): 21 s on 16 vCPUs (AMD EPYC).", "Our DFT code, DD-RSH-CAM single point (20 atoms, 24 k-points): 40 s on 16 vCPUs (AMD EPYC).", "Our DFT code, DD-RSH-CAM's screened stand-in single point with band energies (20 atoms, 24 k-points, bands at 2 k-points): 55 s on 16 vCPUs (AMD EPYC).", "Our DFT code, r²SCAN single point (20 atoms, 54 k-points): 10 s on 4 vCPUs (AMD EPYC).", "Our DFT code, HSE06 single point with band energies (20 atoms, 24 k-points, bands at 2 k-points): 53 s on 16 vCPUs (AMD EPYC).", "Our DFT code, r²SCAN single point with band energies (20 atoms, 96 k-points, bands at 4 k-points): 14 s on 4 vCPUs (AMD EPYC).", "Our DFT code, r²SCAN DFPT Γ-point phonons, permittivity and Born charges with their ground state (20 atoms, 54 k-points, further k-points of its own for the field's response): 34 s on 16 vCPUs (AMD EPYC).", "pydefect, finite-size charge corrections, 27 runs: 2 to 3 s each on 4 vCPUs, summing to 58 s.", "Its runs, timed or not, include those on the perfect crystal, and the semilocal search for the defect's structures."]}}